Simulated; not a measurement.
{"formula": "AuTa2Se6", "space_group": "C2/m", "property": "one free layer's structure and bands, and the energy to peel it off the crystal", "method": {"name": "r²SCAN+rVV10", "program": "dft", "known_error": "In our tests its exfoliation energies lay within the wide scatter of measurements for three crystals and 35% under the one measurement for a fourth, and of gapless layers only graphene has been compared, whose work function it put 0.3 eV too low."}, "notes": ["The layer's values leave out spin–orbit coupling.", "The shortest contact between the crystal's layers is Se–Se.", "The layer was relaxed with about 14 Å of vacuum between its images, keeping its symmetry, and wasn't tested for distortions or unstable vibrations. Its cell is converged to about 0.3% by its stress, with any steps made between relaxations in fixed cells.", "The space group and the ground state are the bulk crystal's, as are the sizes of the errors in the later notes, though their warnings about the method hold for the layer too."], "values": {"exfoliation_energy_meV_per_Å2": 22.1, "exfoliation_energy_meV_per_atom": 81, "layer_band_gap_eV": 0.0, "layer_states_at_fermi_level_per_eV_per_atom": 0.29, "layer_work_function_eV": 4.93, "layer_magnetic_order": "none", "layer_thickness_between_outermost_nuclei_Å": 3.93, "layer_strain_when_freed_percent": {"least": -0.5, "greatest": 0.1}, "layer_spacing_in_the_crystal_Å": 6.21, "shortest_contact_between_layers_Å": 3.59}, "structure": {"free_layer": {"layer_group_in_its_standard_setting": "c2/m11", "cell": {"a": 3.422, "b": 9.753, "gamma": 100.1}, "columns": ["element", "x", "y", "height_Å"], "atoms": [["Au", 0.0, 0.0, 0.0], ["Ta", 0.3494, 0.6987, -0.481], ["Ta", 0.6506, 0.3013, 0.481], ["Se", 0.9171, 0.8341, -1.966], ["Se", 0.7574, 0.5147, -1.381], ["Se", 0.1101, 0.2201, -1.348], ["Se", 0.8899, 0.7799, 1.348], ["Se", 0.2426, 0.4853, 1.381], ["Se", 0.0829, 0.1658, 1.966]], "relaxed_in": "r²SCAN+rVV10"}, "bulk_crystal": {"cell": {"a": 12.614, "b": 3.419, "c": 10.57, "beta": 115.99}, "sites": [["Au", "2a", 0, 0, 0], ["Ta", "4i", 0.3162, 0, 0.7063], ["Se", "4i", 0.0124, 0, 0.2444], ["Se", "4i", 0.2226, 0, 0.1322], ["Se", "4i", 0.3407, 0, 0.4594]], "relaxed_in": "r²SCAN+rVV10", "starting_structure": "a calculated one from the Alexandria database"}}, "ground_state": {"method": "r²SCAN+rVV10", "program": "dft", "energy_above_hull_meV_per_atom": 19, "magnetic_order": "none"}, "run_times": {"this_property": ["r²SCAN+rVV10 single point, 12 runs (9 atoms): from 14 s (96 k-points, cell with vacuum) to 53 s (1,056 k-points) on 16 vCPUs (AMD EPYC), summing to 6.6 min.", "r²SCAN+rVV10 relaxation in a fixed cell, 4 runs (9 atoms, 96 k-points, cell with vacuum): from 17 s (4 steps) to 22 s (5 steps) on 16 vCPUs (AMD EPYC), summing to 79 s.", "r²SCAN+rVV10 single point with band energies (9 atoms, 96 k-points, bands at 114 k-points, cell with vacuum): 20 s on 16 vCPUs (AMD EPYC).", "Together these used 2.2 vCPU-hours."]}}